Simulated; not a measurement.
{"formula": "Sn4GeTe4Se", "space_group": "R3m", "property": "infrared spectrum", "method": {"name": "r²SCAN+rVV10, from the harmonic vibrations at Γ and the Born charges, with the response to a field in r²SCAN", "program": "dft", "known_error": "In our tests of r²SCAN on 200 measured infrared and Raman lines of 41 crystals, half of the frequencies were within 1.6% and nine in ten within 7%, soft ones worst, but no intensity was compared with a measurement."}, "notes": ["By symmetry, the optical modes are 9A1 + 9E, seen in both Raman and infrared spectra.", "Only a few kinds of bond are examined in naming a mode's motion, so it may also stretch others.", "The lines are at their harmonic, transverse frequencies. Stability away from Γ wasn't calculated. Intensities are areas, averaged over directions and for a mole of the formula as it's written. A relative one has the largest as 100. Brackets give the direction of the field that is absorbed. Only the main shares of the kinetic energy are given.", "The remaining notes are on the crystal's structure and ground state.", "The ground state's two gaps alone don't show whether spin–orbit coupling has inverted the bands.", "With spin–orbit coupling a gap in r²SCAN+rVV10 is usually too narrow, unless the bands are inverted, so it needn't be nearer the real one than the gap without."], "caution": "Some of these results are doubtful; see the notes after them.", "values": {"infrared_active_lines": 18, "strongest_line_cm-1": null}, "structure": {"cell": {"a": 4.357, "c": 54.724}, "sites": [["Sn", "3a", 0, 0, 0], ["Sn", "3a", 0, 0, 0.1933], ["Sn", "3a", 0, 0, 0.4033], ["Sn", "3a", 0, 0, 0.5966], ["Ge", "3a", 0, 0, 0.8021], ["Te", "3a", 0, 0, 0.1089], ["Te", "3a", 0, 0, 0.3023], ["Te", "3a", 0, 0, 0.7056], ["Te", "3a", 0, 0, 0.899], ["Se", "3a", 0, 0, 0.501]], "relaxed_in": "r²SCAN+rVV10", "starting_structure": "a calculated one from the Materials Project"}, "ground_state": {"method": "r²SCAN+rVV10", "program": "dft", "energy_above_hull_meV_per_atom": 28, "magnetic_order": "none"}, "notes_on_the_results": {"notes": ["In r²SCAN+rVV10 the gap is only 0.26 eV, under the 0.3 eV that we ask of an infrared spectrum. So the spectrum's numbers are only as calculated, and none but the number of lines counts as a value.", "The Born charges, as means over directions and each element's atoms, are 5.74 for Sn, 6.05 for Ge, −5.60 for Te and −6.64 for Se. A line's dipole needn't follow from the mean Born charges, since their principal values run from 4.43 to 6.86 for Ge and from −6.12 to −4.13 for Te.", "Spin–orbit coupling more than halves the gap in r²SCAN+rVV10, so these values, which leave it out, may be far off.", "The remaining notes are on the crystal's structure and ground state.", "In r²SCAN+rVV10, a gap as narrow as this crystal's is often half the real one, or less."]}, "run_times": {"this_property": ["r²SCAN+rVV10 finite-difference Γ-point phonons with their ground state, 2 runs (10 atoms): 66 s (169 k-points) and 6.5 min (675 k-points) on 16 vCPUs (AMD EPYC).", "r²SCAN DFPT permittivity and Born charges with their ground state (10 atoms, 169 k-points, 675-point k-mesh for the density and further k-points of its own for the field's response): 14 s on one H100 GPU.", "Together these used 2.0 vCPU-hours and 14 s of an H100."]}}